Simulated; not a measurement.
{"formula": "Y2Rh3Pt", "space_group": "R-3m", "property": "surface energy and work function", "of": {"face": "(1 0 -1 1)", "termination": "half a plane of Rh, with Y at 0.54 Å beneath it as cut"}, "method": {"name": "r²SCAN on a slab", "program": "dft", "known_error": "In our r²SCAN tests, work functions were 0.2 eV too low on average and up to 0.7 (37 faces of 16 crystals), and five elements' mean surface energies within 21% of measurement; compounds' are untested."}, "notes": ["The surface stress is rough: in our test on one face of a metal, it went from 0.8 to 1.9 N/m with the mesh and the thickness.", "The cut leaves half of one plane on each side, and a face that ends in a whole plane can have very different values.", "The cut breaks 28.5 Y–Rh (3.12 to 3.14 Å), 12.2 Y–Y (3.25 to 3.27 Å), 8.1 Rh–Rh (2.66 Å), 8.1 Y–Pt (3.12 Å) and 4.1 Rh–Pt (2.67 Å) bonds per nm², for the two new faces together.", "The slab is bare and stoichiometric. A learned potential (PET-OMat) chose its cut and starting positions, from which r²SCAN relaxed it. A reconstruction may have been missed, and no other thickness was tried.", "The values leave out spin–orbit coupling."], "values": {"surface_energy_J_per_m2": 1.88, "work_function_eV": 3.06, "tensile_surface_stress_averaged_over_directions_N_per_m": 2.4, "outer_atoms_move_out_from_slab_middle_A": {"Rh": -0.05}}, "structure": {"cell": {"a": 5.322, "c": 13.072}, "sites": [["Y", "6c", 0, 0, 0.3758], ["Rh", "9d", 0.5, 0, 0.5], ["Pt", "3a", 0, 0, 0]], "relaxed_in": "r²SCAN", "starting_structure": "a calculated one from the Alexandria database", "slab": {"atoms": 48, "thickness_A": 17.4, "surface_cell": {"a": 5.32, "b": 9.24, "gamma": 90.0}}}, "ground_state": {"method": "r²SCAN", "program": "dft", "energy_above_hull_meV_per_atom": 0, "magnetic_order": "none"}, "notes_on_the_results": {"notes": ["Another cut of this face gives 1.94 J/m², as the mean of its two sides.", "Another cut of this face gives 1.84 J/m², as the mean of its two sides."]}, "run_times": {"this_property": ["The learned potential PET-OMat, first guess at the structure, which DFT may not use (6 atoms): 9 s on 4 vCPUs (AMD EPYC).", "The learned potential PET-OMat, screening and relaxations of candidate slabs, 4 runs (at most 112 atoms): from 34 s (1 face) to 2.4 min (12 faces) on 16 vCPUs, summing to 4.3 min.", "r²SCAN relaxation in a fixed cell, 8 runs (cell with vacuum): from 21 s (24 atoms, 49 k-points, 4 steps) to 3.3 min (48 atoms, 28 k-points, 5 steps) on 16 vCPUs (Intel Xeon), summing to 13 min.", "r²SCAN single point, 11 runs: from 43 s (12 atoms, 990 k-points) to 3.2 min (24 atoms, 121 k-points, cell with vacuum) on 16 vCPUs (Intel Xeon), summing to 18 min.", "r²SCAN single point, 3 runs (6 atoms): from 37 s (1,815 k-points) to 78 s (2,178 k-points) on 4 vCPUs (Intel Xeon), summing to 3.0 min.", "Together these used 9.6 vCPU-hours.", "These runs were for 8 cuts of its faces together."]}}